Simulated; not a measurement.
{"series": "HfBr* → Hf* + Br*, on the clean faces of conductors", "what_changes": "the face", "about": "These values are gathered from the members' own records, and the series may have further members that aren't given here. A pair of members is compared in the methods that have both. The methods disagree on it if two put it in opposite orders, each by more than any stated margin, and it's otherwise too close to tell if one is within that margin. Signs are counted likewise. A percentage is null where the mean size is within the margin. Agreement between methods doesn't show that they're right.", "quantities": [{"quantity": "the reaction's energy, in eV", "methods_and_checks": ["Plane-wave PAW DFT. rev-vdW-DF2 made the structures and vibrations, from starts that learned potentials proposed, and r²SCAN+rVV10, optB88-vdW and RPBE are single points on those structures. optB88-vdW is close kin to rev-vdW-DF2, so their agreement shows little, and RPBE has no dispersion, so it binds large fragments too weakly. A star marks what is adsorbed. Each fragment is alone in its cell on a clean face, where a film that grows is crowded and rough. Energies are electronic, with no zero-point energy unless they say so. Against 9 binding energies of H, O and small molecules on Ru, Rh and Ir, derived from measurements, the mean absolute error was 0.33 eV (29% of the mean size) in rev-vdW-DF2, 0.49 (43%) in r²SCAN+rVV10, 0.33 (29%) in optB88-vdW and 0.29 (25%) in RPBE. In rev-vdW-DF2, all of them were too strong. RPBE's error is mostly that of NH₃ and two alkanes, which it binds too weakly or not at all. In rev-vdW-DF2, 7 differences between them of over 0.2 eV (0.61 on average) were 25% off, and 100% had the right sign. So rev-vdW-DF2 missed our pass mark (0.2 eV and 25%, with differences under 50% off and 85% right in sign). Trends between faces are barely tested. No measured case had a halogen, a precursor or a large ligand, or was on Mo or a compound. In all 26 whole reactions that were checked against tabulated enthalpies (of metal halides, carbonyls and RuO₄), all four methods put the way from the gaseous precursor to the film too far uphill, by a mean 1.6 to 1.9 eV a molecule (47% to 57% of the mean size). Their spread doesn't show this error, and how it's shared among the steps is unknown."], "members": [{"member": "HfN(100)", "rev-vdW-DF2": 0.56, "r²SCAN+rVV10": 0.51, "optB88-vdW": 0.5, "RPBE": 0.46}, {"member": "HfSi(210)", "rev-vdW-DF2": 0.97, "r²SCAN+rVV10": 1.15, "optB88-vdW": 0.94, "RPBE": 0.96}], "agreement": {"margin": 0.05, "all methods but RPBE": {"on_each_member's_sign": {"agree": 2, "disagree": 0}, "on_each_pair's_order": {"agree": 1, "disagree": 0}}, "all methods": {"on_each_member's_sign": {"agree": 2, "disagree": 0}, "on_each_pair's_order": {"agree": 1, "disagree": 0}}, "r²SCAN+rVV10 against rev-vdW-DF2": {"on_each_member's_sign": {"agree": 2, "disagree": 0}, "on_each_pair's_order": {"agree": 1, "disagree": 0}, "mean_difference": 0.065, "mean_absolute_difference_as_percent_of_the_mean_size": 15.0, "mean_absolute_difference_in_changes_between_members_as_percent_of_their_mean_size": 56.1}, "optB88-vdW against rev-vdW-DF2": {"on_each_member's_sign": {"agree": 2, "disagree": 0}, "on_each_pair's_order": {"agree": 1, "disagree": 0}, "mean_difference": -0.045, "mean_absolute_difference_as_percent_of_the_mean_size": 5.9, "mean_absolute_difference_in_changes_between_members_as_percent_of_their_mean_size": 7.3}, "RPBE against rev-vdW-DF2": {"on_each_member's_sign": {"agree": 2, "disagree": 0}, "on_each_pair's_order": {"agree": 1, "disagree": 0}, "mean_difference": -0.055, "mean_absolute_difference_as_percent_of_the_mean_size": 7.2, "mean_absolute_difference_in_changes_between_members_as_percent_of_their_mean_size": 22.0}}}, {"quantity": "the barrier, as the rise from the reactants to the highest of them, the top and the products, in eV", "methods_and_checks": ["Plane-wave PAW DFT. rev-vdW-DF2 made the structures and vibrations, from starts that learned potentials proposed, and r²SCAN+rVV10, optB88-vdW and RPBE are single points on those structures. optB88-vdW is close kin to rev-vdW-DF2, so their agreement shows little, and RPBE has no dispersion, so it binds large fragments too weakly. A star marks what is adsorbed. Each fragment is alone in its cell on a clean face, where a film that grows is crowded and rough. Energies are electronic, with no zero-point energy unless they say so. Against 15 barriers of small molecules on Ru, Rh, Ir and NiAl, derived from measurements (three are those of functionals that match molecular beams, one of them RPBE), the mean absolute error was 0.41 eV (46% of the mean size) in rev-vdW-DF2, 0.50 (55%) in r²SCAN+rVV10, 0.35 (39%) in optB88-vdW and 0.16 (18%) in RPBE. On average rev-vdW-DF2 put the 7 from the gas 0.56 eV (77%) too low, the 5 splittings on the surface 0.29 eV (31%) too low and the 3 recombinations 0.28 eV (22%) too high. In rev-vdW-DF2, 29 differences between them of over 0.2 eV (0.87 on average) were 58% off, and 86% had the right sign. So rev-vdW-DF2 missed our pass mark (0.2 eV and 25%, with differences under 50% off and 85% right in sign). RPBE met it. Trends between faces are barely tested. No measured case had a halogen, a precursor or a large ligand, or was on Mo or a silicide. In all 26 whole reactions that were checked against tabulated enthalpies (of metal halides, carbonyls and RuO₄), all four methods put the way from the gaseous precursor to the film too far uphill, by a mean 1.6 to 1.9 eV a molecule (47% to 57% of the mean size). Their spread doesn't show this error, and how it's shared among the steps is unknown."], "members": [{"member": "HfN(100)", "rev-vdW-DF2": 0.63, "r²SCAN+rVV10": 0.65, "optB88-vdW": 0.58, "RPBE": 0.65}, {"member": "HfSi(210)", "rev-vdW-DF2": 0.98, "r²SCAN+rVV10": 1.15, "optB88-vdW": 0.98, "RPBE": 1.07}], "agreement": {"margin": 0.05, "all methods but RPBE": {"on_each_member's_sign": {"agree": 2, "disagree": 0}, "on_each_pair's_order": {"agree": 1, "disagree": 0}}, "all methods": {"on_each_member's_sign": {"agree": 2, "disagree": 0}, "on_each_pair's_order": {"agree": 1, "disagree": 0}}, "r²SCAN+rVV10 against rev-vdW-DF2": {"on_each_member's_sign": {"agree": 2, "disagree": 0}, "on_each_pair's_order": {"agree": 1, "disagree": 0}, "mean_difference": 0.095, "mean_absolute_difference_as_percent_of_the_mean_size": 11.8, "mean_absolute_difference_in_changes_between_members_as_percent_of_their_mean_size": 42.9}, "optB88-vdW against rev-vdW-DF2": {"on_each_member's_sign": {"agree": 2, "disagree": 0}, "on_each_pair's_order": {"agree": 1, "disagree": 0}, "mean_difference": -0.025, "mean_absolute_difference_as_percent_of_the_mean_size": 3.1, "mean_absolute_difference_in_changes_between_members_as_percent_of_their_mean_size": 14.3}, "RPBE against rev-vdW-DF2": {"on_each_member's_sign": {"agree": 2, "disagree": 0}, "on_each_pair's_order": {"agree": 1, "disagree": 0}, "mean_difference": 0.055, "mean_absolute_difference_as_percent_of_the_mean_size": 6.8, "mean_absolute_difference_in_changes_between_members_as_percent_of_their_mean_size": 20.0}}}]}